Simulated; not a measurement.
{"material": "amorphous Si₄₂Al₄₀Zr₁₈ oxide", "family": "silicate glasses and oxynitrides", "design": {"base": "Si", "second": "Al", "second_percent": 40, "third": "Zr", "third_percent": 18, "fourth": null, "fourth_percent": 0, "nitrogen": 0}, "nominal_atomic_percent": {"Al": 14.29, "O": 64.29, "Si": 15.0, "Zr": 6.43}, "method": "One cell of this glass, which learned potentials quenched from the melt and DFT then relaxed. One cell's values scatter about the glass's. Springs kept the hot anions from pairing. So fast a quench leaves more disorder than a real glass has, and the composition may really crystallise or unmix. VASP then calculated the cells in r²SCAN+rVV10 at one k-point, without spin. A cell counts as relaxed if no force is over 0.15 eV/Å. A learned potential proposes how the ions follow a strain or a field, and directions in which it slides are pinned. That can leave one cell's modulus a fifth too high. The moduli are Voigt's averages, an upper bound. Neighbours are counted within 1.32 times the cation's usual distance to its three nearest anions, and their means are over the cations. The mean bond length averages each kind of bond's median. The formation energy is from the elements' crystals and molecules, whose runs had their own cutoff and k-meshes, with no correction. The electrons' responses are plain r²SCAN's. The spectrum is of independent electrons on a finer mesh, with the empty bands raised by HSE06's shift. Tauc's line is fitted where α is 30,000 to 200,000 per cm, and no gap is given where it ends well below the cells' lowest transitions. The index is at 633 nm, from ε∞ in a finite field, with that spectrum's dispersion.", "check_against_measurements": {"summary": "Against measurements on dense films and bulk glasses of oxides and oxynitrides, this method's mean error, and its root-mean-square error in a change, were: density 1% low and 5% (45 cases); Young's modulus 18% low and 21% (29 cases); index 1% high and 3% (34 cases); dielectric constant κ 3% low and 37% (76 cases); Tauc gap 13% low and 23% (31 cases, and 1 with no value). Over amorphous materials of all sorts, they were 1% high and 2% for 50 bond lengths, and 1% high and 13% for 53 coordination numbers. No formation energy or thermal conductivity was compared.", "properties": {"density": {"bar": "met", "least_change_taken_as_resolved": "12%"}, "Young's modulus": {"bar": "missed, with an error in a change of 21% (23% among films), against a bar of 11% and 64% for predicting no change", "least_change_taken_as_resolved": "26%"}, "refractive index": {"bar": "missed, with an error in a change of 4.1% among films, against a bar of 3.5% and 19% for predicting no change", "least_change_taken_as_resolved": "7%"}, "dielectric constant κ": {"bar": "missed, with an error in a change of 37% (45% among films), against a bar of 15% and 90% for predicting no change", "least_change_taken_as_resolved": "57%"}, "Tauc gap": {"bar": "missed, with an error in a change of 23%, against a bar of 9% and 39% for predicting no change", "least_change_taken_as_resolved": "26%"}, "mean bond length": {"bar": "missed, with an error in a change of 2.7% among films, against a bar of 2% and 22% for predicting no change", "least_change_taken_as_resolved": "4%"}, "mean coordination number": {"bar": "missed, with an error in a change of 13% (15% among films), against a bar of 10% and 69% for predicting no change", "least_change_taken_as_resolved": "17%"}}}, "atoms_in_the_cell": {"Al": 14, "O": 63, "Si": 14, "Zr": 7}, "density_g_per_cm3": 3.092, "youngs_modulus_gpa": 95.701, "mean_coordination": 4.429, "mean_bond_length_angstrom": 1.811, "formation_energy_ev_per_atom": -3.174, "bulk_modulus_gpa": 65.139, "shear_modulus_gpa": 38.124, "failures": [], "structure_from_the_learned_potential": {"cubic_cell_side_angstrom": 10.928, "positions_angstrom": {"Al": [[2.793, 3.856, 7.68], [4.118, 0.637, 5.613], [0.647, 6.519, 3.255], [1.371, 6.563, 8.23], [0.208, 8.38, 5.943], [10.456, 9.93, 10.884], [8.638, 8.413, 0.973], [2.194, 6.049, 5.727], [5.449, 0.036, 7.936], [3.083, 0.761, 9.581], [10.723, 9.479, 3.207], [8.248, 2.461, 5.773], [9.555, 8.349, 8.529], [1.886, 9.102, 9.323]], "O": [[5.266, 7.475, 7.819], [9.021, 6.883, 1.622], [4.805, 0.995, 9.25], [9.796, 9.687, 1.626], [6.852, 3.443, 6.065], [1.092, 3.692, 0.322], [4.636, 5.501, 9.511], [5.027, 7.919, 10.367], [0.43, 8.162, 8.701], [2.635, 1.444, 0.205], [4.975, 1.476, 2.28], [10.274, 0.091, 9.578], [7.993, 7.556, 8.278], [5.543, 1.239, 6.631], [1.56, 5.368, 4.22], [1.314, 9.709, 6.127], [3.42, 9.899, 9.96], [7.646, 1.365, 9.373], [2.715, 5.597, 7.398], [0.797, 6.854, 6.529], [4.365, 3.598, 7.043], [9.618, 3.075, 6.701], [5.736, 5.556, 0.984], [9.872, 10.65, 4.177], [1.385, 9.867, 2.648], [10.562, 5.12, 2.598], [7.232, 0.02, 3.979], [0.199, 1.149, 6.971], [0.048, 7.974, 4.177], [0.651, 5.356, 9.237], [3.618, 4.01, 0.435], [9.694, 4.862, 0.093], [3.528, 8.884, 1.41], [5.482, 10.386, 0.556], [1.336, 3.614, 6.788], [6.677, 8.773, 6.207], [1.189, 9.272, 0.094], [8.302, 8.34, 4.111], [8.472, 2.491, 4.073], [6.728, 6.288, 3.304], [5.453, 3.969, 3.004], [9.268, 8.709, 10.29], [7.485, 0.882, 1.447], [7.957, 4.457, 1.992], [6.527, 9.762, 8.565], [2.847, 2.99, 2.91], [4.281, 10.104, 6.862], [0.348, 2.559, 4.655], [10.299, 2.974, 9.346], [2.64, 2.842, 9.136], [4.609, 2.32, 4.76], [4.344, 10.483, 4.275], [5.98, 3.332, 10.594], [5.662, 8.572, 3.664], [1.891, 10.781, 8.473], [10.581, 2.053, 2.098], [8.339, 0.81, 6.565], [7.121, 8.683, 1.783], [1.381, 7.331, 1.896], [2.596, 1.137, 6.228], [3.341, 7.298, 5.278], [9.66, 8.974, 6.788], [2.806, 7.531, 9.023]], "Si": [[5.414, 2.829, 6.183], [6.691, 8.342, 7.807], [1.519, 0.163, 6.886], [4.436, 9.258, 0.11], [1.909, 8.813, 1.577], [4.418, 2.72, 3.143], [0.203, 2.678, 6.244], [7.065, 7.861, 3.225], [5.026, 4.598, 10.813], [2.496, 3.006, 10.774], [4.394, 7.051, 9.137], [6.466, 5.027, 2.338], [10.886, 4.237, 10.136], [9.278, 5.31, 1.567]], "Zr": [[9.406, 1.459, 8.469], [6.322, 1.394, 10.767], [8.333, 9.967, 5.429], [4.633, 8.686, 5.428], [8.955, 1.156, 2.84], [5.796, 10.565, 2.694], [0.875, 3.345, 2.972]]}}, "structure_relaxed_by_dft": {"cubic_cell_side_angstrom": 10.91, "positions_angstrom": {"Al": [[2.788, 3.854, 7.679], [4.118, 0.634, 5.608], [0.644, 6.5, 3.249], [1.365, 6.556, 8.223], [0.198, 8.354, 5.938], [10.438, 9.923, 10.866], [8.612, 8.418, 0.98], [2.184, 6.024, 5.72], [5.455, 0.049, 7.931], [3.074, 0.761, 9.564], [10.716, 9.465, 3.21], [8.234, 2.478, 5.742], [9.536, 8.343, 8.526], [1.881, 9.092, 9.304]], "O": [[5.256, 7.459, 7.78], [8.997, 6.883, 1.618], [4.794, 1.0, 9.238], [9.783, 9.683, 1.633], [6.84, 3.456, 6.043], [1.09, 3.685, 0.343], [4.624, 5.484, 9.484], [5.036, 7.903, 10.326], [0.428, 8.15, 8.689], [2.629, 1.43, 0.216], [4.99, 1.477, 2.256], [10.255, 0.082, 9.544], [7.986, 7.531, 8.269], [5.542, 1.245, 6.625], [1.552, 5.348, 4.213], [1.302, 9.683, 6.117], [3.414, 9.883, 9.939], [7.616, 1.361, 9.343], [2.716, 5.596, 7.394], [0.781, 6.827, 6.521], [4.347, 3.591, 7.023], [9.6, 3.082, 6.679], [5.718, 5.572, 0.989], [9.868, 10.636, 4.179], [1.396, 9.846, 2.644], [10.534, 5.112, 2.594], [7.22, 0.022, 3.968], [0.19, 1.146, 6.947], [0.052, 7.956, 4.169], [0.669, 5.342, 9.235], [3.611, 4.012, 0.443], [9.668, 4.855, 0.087], [3.528, 8.836, 1.395], [5.473, 10.362, 0.56], [1.332, 3.608, 6.79], [6.676, 8.771, 6.196], [1.185, 9.257, 0.092], [8.299, 8.336, 4.116], [8.462, 2.49, 4.045], [6.728, 6.271, 3.32], [5.437, 3.968, 3.005], [9.24, 8.71, 10.279], [7.491, 0.854, 1.426], [7.935, 4.449, 1.979], [6.524, 9.744, 8.555], [2.846, 2.976, 2.893], [4.279, 10.095, 6.866], [0.358, 2.545, 4.638], [10.294, 2.963, 9.335], [2.636, 2.837, 9.131], [4.609, 2.305, 4.747], [4.333, 10.456, 4.275], [5.981, 3.34, 10.589], [5.647, 8.541, 3.681], [1.883, 10.767, 8.458], [10.567, 2.044, 2.072], [8.316, 0.832, 6.545], [7.098, 8.679, 1.798], [1.374, 7.301, 1.884], [2.59, 1.133, 6.21], [3.309, 7.289, 5.267], [9.64, 8.963, 6.784], [2.8, 7.523, 9.002]], "Si": [[5.406, 2.831, 6.167], [6.689, 8.323, 7.792], [1.512, 0.161, 6.87], [4.435, 9.234, 0.099], [1.907, 8.785, 1.566], [4.417, 2.707, 3.131], [0.203, 2.678, 6.224], [7.057, 7.845, 3.241], [5.019, 4.602, 10.801], [2.495, 2.996, 10.772], [4.386, 7.033, 9.103], [6.45, 5.025, 2.339], [10.871, 4.228, 10.129], [9.254, 5.308, 1.561]], "Zr": [[9.378, 1.463, 8.449], [6.305, 1.393, 10.763], [8.317, 9.972, 5.426], [4.619, 8.663, 5.44], [8.948, 1.141, 2.818], [5.779, 10.525, 2.695], [0.875, 3.344, 2.948]]}}, "run_times": ["melt and quench on the learned potential PET-MAD-S 1.6 (with VASP's single points, to correct its pressure), 6 runs (98 to 101 atoms): 6,083 to 6,692 s each on 4 vCPUs (AMD EPYC).", "r²SCAN+rVV10 relaxation in VASP, 6 runs (98 to 101 atoms): 230 to 1,071 s each on 16 vCPUs (AMD EPYC, Intel Xeon).", "r²SCAN response to a field in VASP, 4 runs (98 to 101 atoms): 1,531 to 2,083 s each on 16 vCPUs (AMD EPYC).", "r²SCAN+rVV10 force constants in VASP, 4 runs (98 to 101 atoms): 550 to 660 s each on 16 vCPUs (AMD EPYC).", "r²SCAN+rVV10 elastic constants in VASP, 6 runs (98 to 101 atoms): 957 to 1,384 s each on 16 vCPUs (AMD EPYC).", "HSE06 levels in VASP, 4 runs (98 to 101 atoms): 111 to 201 s each on 16 vCPUs (AMD EPYC).", "r²SCAN optical spectrum in VASP, 4 runs (98 to 101 atoms): 650 to 847 s each on 16 vCPUs (AMD EPYC).", "r²SCAN response to a field in VASP (again, by damped steps, as the Born charges had missed their sum rule), 2 runs (98 to 101 atoms): 954 to 994 s each on 16 vCPUs (Intel Xeon)."]}